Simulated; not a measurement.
{"formula": "Ba3Te2F2", "space_group": "C2/m", "property": "relaxed structure and formation energy", "method": {"name": "r²SCAN+rVV10", "program": "dft"}, "notes": ["A learned potential took the relaxation's first steps, and DFT finished it. No distortion of lower symmetry was looked for, except any that an order of spins or orbitals brings, so the crystal may be unstable against one.", "The values with spin–orbit coupling rest on a further run, with no atom moved. All the others leave it out.", "The hull is built from a list of measured and predicted phases of these elements, in the same method. Most of those were relaxed by a learned potential and then loosely by DFT, which in a few left the potential's cell as it was.", "A label such as Ba1 counts that element's sites, in the structure's order.", "The formation energy is relative to bcc Ba, trigonal Te and F₂ molecules.", "Our list of phases has no other structure of this formula, so none was compared.", "The gap in r²SCAN+rVV10 is typically 20 to 30% too narrow, by our tests.", "With spin–orbit coupling a gap in r²SCAN+rVV10 is usually too narrow, so it needn't be nearer the real one than the gap without."], "values": {"formation_energy_eV_per_atom": -2.95, "energy_above_hull_meV_per_atom": 82, "cohesive_energy_eV_per_atom": 4.87, "band_gap_eV": 2.2, "gap_is_direct": false, "least_direct_gap_eV": 2.47, "density_g_per_cm3": 5.38, "volume_Å3_per_atom": 31.11, "magnetic_order": "none", "formation_energy_with_spin_orbit_eV_per_atom": -2.947, "band_gap_with_spin_orbit_eV": 2.05, "least_direct_gap_with_spin_orbit_eV": 2.29, "dimensions_of_bonding": 3, "is_polar": false, "nearest_neighbours_Å": {"Ba–F": 2.6, "Ba–Te": 3.37}, "neighbours": {"Ba1": "2 F at 2.60 Å (180° apart) and 4 Te at 3.37 Å [BaF₂Te₄ octahedron, angles 86 to 94°]", "Ba2": "3 F at 2.70 Å and 5 Te (2 at 3.58, 1 at 3.75 and 2 at 3.86 Å) [BaF₃Te₅ square antiprism]", "Te": "7 Ba at 3.37 to 3.86 Å", "F": "4 Ba (1 at 2.60 and 3 at 2.70 Å)"}, "lowest_mixture_of_other_formulas": [{"formula": "Ba2TeF2", "space_group": "I4/mmm", "share_of_atoms": 0.714, "formation_energy_eV_per_atom": -3.399, "structure_is_from": "Alexandria"}, {"formula": "BaTe", "space_group": "Fm-3m", "share_of_atoms": 0.286, "formation_energy_eV_per_atom": -2.114, "structure_is_from": "the Materials Project"}], "energy_above_that_mixture_meV_per_atom": 82}, "structure": {"cell": {"a": 13.564, "b": 4.586, "c": 8.352, "beta": 123.04}, "sites": [["Ba", "2a", 0, 0, 0], ["Ba", "4i", 0.1822, 0, 0.7314], ["Te", "4i", 0.4325, 0, 0.6601], ["F", "4i", 0.2138, 0, 0.0803]], "relaxed_in": "r²SCAN+rVV10", "before_relaxation": {"source": "a calculated one from the Alexandria database", "space_group": "C2/m", "cell": {"a": 13.848, "b": 4.629, "c": 8.418, "beta": 122.27}, "sites": [["Ba", "2a", 0, 0, 0], ["Ba", "4i", 0.1826, 0, 0.7284], ["Te", "4i", 0.4321, 0, 0.6595], ["F", "4i", 0.2123, 0, 0.0804]]}}, "notes_on_the_results": {"notes": ["Through its 4 Te and 2 F, Ba1 shares faces with 2 Ba, edges with 8 Ba, and corners with 8 Ba (Ba–Te–Ba 118 to 172°). Through its 5 Te and 3 F, Ba2 shares faces with 4 Ba, edges with 9 Ba, and corners with 8 Ba.", "No moments survive from a start with parallel spins.", "The band gap is indirect, from Γ to the zone-boundary point k = (1, 0, 0). The least direct gap lies at the zone-boundary point k = (1, 0, 0). Here k is in the reciprocal axes of the conventional cell."], "on_the_method": {"known_error": "On compounds with a large volume per atom in our tests, it missed measured formation enthalpies by 0.06 eV per atom and volumes by 1.7% on average. Its competing phases and elements may have used any of our builds. Put on one zero, their energies agreed within 0.13 meV per atom in nine of ten, but about one magnetic run in fifty ended in another state."}}, "run_times": {"relaxation_and_ground_state": ["The learned potential PET-MAD, first guess at the structure, which DFT may not use (7 atoms): 8 s on 4 vCPUs (AMD EPYC).", "r²SCAN+rVV10 single point, 3 runs (7 atoms): from 7 s (36 k-points) to 16 s (192 k-points) on 4 vCPUs (AMD EPYC), summing to 34 s.", "r²SCAN+rVV10 relaxation (7 atoms, 45 k-points, 5 steps): 14 s on 4 vCPUs (AMD EPYC).", "r²SCAN+rVV10 single point with band energies (7 atoms, 45 k-points, bands at 89 k-points): 7 s on 16 vCPUs (AMD EPYC).", "r²SCAN+rVV10 single point with band energies (7 atoms, 45 k-points, bands at 10 k-points): 8 s on 4 vCPUs (AMD EPYC).", "r²SCAN+rVV10+SOC single point with band energies, 2 runs (7 atoms, 36 k-points): 8 s (bands at 11 k-points) and 13 s (with a search for the band edges over many further k-points) on 16 vCPUs (AMD EPYC).", "Together these used 12 vCPU-minutes."]}}